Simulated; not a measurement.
{"formula": "NbMo2", "space_group": "I4/mmm", "property": "relaxed structure and formation energy", "method": {"name": "r²SCAN", "program": "dft", "known_error": "On alloys and other crystals with few anions or none in our tests, it missed measured formation enthalpies by 0.05 eV per atom and volumes by 1.5% on average. Its competing phases and elements may have used one too. Put on one zero, their energies agreed within 0.13 meV per atom in nine of ten, but about one magnetic run in fifty ended in another state."}, "notes": ["A learned potential took the relaxation's first steps, and DFT finished it. No distortion of lower symmetry was looked for, except any that an order of spins or orbitals brings, so the crystal may be unstable against one.", "The hull is built from a list of measured and predicted phases of these elements, in the same method. Most of those were relaxed by a learned potential and then loosely by DFT, which in a few left the potential's cell as it was.", "In our tests the cohesive energies of 22 transition metals missed by 0.4 eV per atom on average, and a compound carries its elements' errors in proportion.", "The states at the Fermi level are averaged over about 0.1 eV.", "The formation energy is relative to bcc Nb and bcc Mo."], "structure": {"cell": {"a": 3.193, "c": 9.633}, "sites": [["Nb", "2a", 0, 0, 0], ["Mo", "4e", 0, 0, 0.3293]], "relaxed_in": "r²SCAN", "before_relaxation": {"source": "a calculated one from the Open Quantum Materials Database", "space_group": "I4/mmm", "cell": {"a": 3.205, "c": 9.652}, "sites": [["Nb", "2a", 0, 0, 0], ["Mo", "4e", 0, 0, 0.3297]]}}, "values": {"formation_energy_eV_per_atom": -0.114, "energy_above_hull_meV_per_atom": 0, "cohesive_energy_eV_per_atom": 6.01, "band_gap_eV": 0.0, "states_at_fermi_level_per_eV_per_atom": 0.45, "unenhanced_sommerfeld_coefficient_mJ_per_K2_per_mol_of_atoms": 1.05, "density_g_per_cm3": 9.63, "volume_Å3_per_atom": 16.36, "magnetic_order": "none", "dimensions_of_bonding": 3, "is_polar": false, "nearest_neighbours_Å": {"Mo–Mo": 2.73, "Nb–Mo": 2.79}, "neighbours": {"Nb": "10 Mo (8 at 2.79 and 2 at 3.17 Å) and 4 Nb at 3.19 Å", "Mo": "9 Mo (4 at 2.73, 4 at 3.19 and 1 at 3.29 Å) and 5 Nb (4 at 2.79 and 1 at 3.17 Å)"}, "lowest_mixture_of_other_formulas": [{"formula": "Nb2Mo3", "space_group": "I4/mmm", "share_of_atoms": 0.556, "formation_energy_eV_per_atom": -0.128, "structure_is_by_analogy": true}, {"formula": "NbMo3", "space_group": "Fm-3m", "share_of_atoms": 0.444, "formation_energy_eV_per_atom": -0.089, "structure_is_from": "OQMD"}], "energy_above_that_mixture_meV_per_atom": -4}, "notes_on_the_results": {"notes": ["Learned potentials relaxed some other structures of this formula and put them higher, and DFT didn't calculate them. The nearest are in space groups Fd-3m and P6_3/mmc, and are estimated to lie about 155 and 180 meV per atom higher.", "The relaxed crystal is itself among the listed phases, one from OQMD.", "No lower state came from starting with parallel or opposed spins."]}, "run_times": {"relaxation_and_ground_state": ["The learned potential PET-MAD, first guess at the structure, which DFT may not use (3 atoms): 14 s on 4 vCPUs (AMD EPYC).", "r²SCAN single point, 9 runs: from 3 s (3 atoms, 800 k-points, light settings) to 16 s (6 atoms, 392 k-points, spin-polarised, light settings) on 4 vCPUs (AMD EPYC), summing to 77 s.", "r²SCAN relaxation (3 atoms, 800 k-points, 6 steps): 10 s on 4 vCPUs (AMD EPYC).", "r²SCAN relaxation (3 atoms, 4,608 k-points, 6 steps): 9 s on 16 vCPUs (AMD EPYC).", "r²SCAN single point with band energies (3 atoms, 864 k-points, bands at 349 k-points): 10 s on 4 vCPUs (AMD EPYC).", "Together these used 9.8 vCPU-minutes."]}}